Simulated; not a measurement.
{"formula": "HgCdS2", "space_group": "P-4m2", "property": "Seebeck coefficient against doping and temperature", "of": {"carriers": "electrons"}, "method": {"name": "Boltzmann equation at a constant relaxation time, on HSE06's bands with spin–orbit coupling, as our own script fitted them to its levels and r²SCAN's", "program": "The DFT code and BoltzTraP2 26.3.1", "known_error": "In our tests on 16 doped crystals with gaps under 1 eV in r²SCAN, it missed 66 measured coefficients by 20 μV/K in the median, and nine in ten by under 70."}, "notes": ["BoltzTraP2 interpolated the bands from 239 k-points that symmetry leaves distinct, and misses further points near the edges by about 2 meV.", "Each mass is that of one parabolic band with as many electrons and the same conductivity or Seebeck coefficient.", "The values without an axis are for grains of all orientations side by side.", "While one sign of carrier conducts, the coefficient depends on how the relaxation time changes with energy, and not on its length. The second set of values has scattering in proportion to the density of states, which in doped crystals missed measurements by more, nearly always falling short, and sometimes had the wrong sign.", "The highest power factor is sought among the dopings of 10¹⁷ to 10²¹ per cm³ that give the coefficient the carriers' own sign, and leave the Fermi level within 0.5 eV of the gap.", "Doping only moves the Fermi level in the static crystal's bands, which is crude at 10²¹ per cm³. Phonon drag and polarons are left out, and whether the crystal can be so doped or so heated isn't calculated.", "The remaining notes are on the crystal's structure and ground state.", "Without spin–orbit coupling, a narrow gap in r²SCAN+rVV10 of a compound of Sb, Te, Hg or Tl can be too wide as well as too narrow."], "caution": "Some of these results are doubtful; see the notes after them.", "values": {"net_doping_per_cm3": [1e+18, 1e+19, 1e+20, 1e+21], "seebeck_coefficient_microvolt_per_K": {"300 K": [-225, -78, -22, null], "600 K": [-315, -141, -45, null], "900 K": [-373, -189, -67, null]}, "seebeck_coefficient_with_scattering_by_density_of_states_microvolt_per_K": {"300 K": [-175, -43, -5, null], "600 K": [-257, -89, -11, null], "900 K": [-309, -128, -19, null]}, "seebeck_coefficient_by_axis_microvolt_per_K": {"a": {"300 K": [-225, -78, -22, null], "600 K": [-315, -140, -45, null], "900 K": [-373, -189, -67, null]}, "c": {"300 K": [-225, -78, -22, null], "600 K": [-316, -141, -45, null], "900 K": [-373, -189, -67, null]}}, "conductivity_over_relaxation_time_1e18_per_ohm_m_s": {"300 K": [0.22, 2.0, 13, null], "600 K": [0.2, 1.9, 13, null], "900 K": [0.18, 1.7, 13, null]}, "conductivity_over_relaxation_time_by_axis_1e18_per_ohm_m_s": {"a": {"300 K": [0.22, 2.0, 13, null], "600 K": [0.2, 1.9, 13, null], "900 K": [0.19, 1.7, 13, null]}, "c": {"300 K": [0.22, 1.9, 13, null], "600 K": [0.2, 1.8, 13, null], "900 K": [0.18, 1.7, 13, null]}}, "undoped_seebeck_coefficient_microvolt_per_K": {"900 K": -438}, "undoped_seebeck_coefficient_with_scattering_by_density_of_states_microvolt_per_K": {"900 K": -650}, "undoped_seebeck_coefficient_by_axis_microvolt_per_K": {"a": {"900 K": -437}, "c": {"900 K": -441}}, "undoped_conductivity_over_relaxation_time_1e18_per_ohm_m_s": {"900 K": 0.0039}, "undoped_conductivity_over_relaxation_time_by_axis_1e18_per_ohm_m_s": {"a": {"900 K": 0.0039}, "c": {"900 K": 0.0038}}, "undoped_carriers_of_each_sign_per_cm3": {"900 K": 1.8e+16}, "fermi_level_above_the_conduction_band_bottom_eV": {"300 K": [0.01, 0.13, 0.48, null], "600 K": [-0.05, 0.11, 0.47, null], "900 K": [-0.14, 0.07, 0.46, null]}, "conductivity_mass_in_electron_masses": {"300 K": [0.13, 0.14, 0.22, null], "600 K": [0.14, 0.15, 0.22, null], "900 K": [0.15, 0.16, 0.22, null]}, "seebeck_mass_in_electron_masses": {"300 K": [0.12, 0.13, 0.16, null], "600 K": [0.12, 0.13, 0.16, null], "900 K": [0.13, 0.13, 0.16, null]}, "highest_power_factor_over_relaxation_time_1e10_W_per_m_K2_s": {"300 K": 1.3, "600 K": 3.7, "900 K": 6.7}, "doping_at_that_power_factor_per_cm3": {"300 K": 4e+18, "600 K": 1e+19, "900 K": 2e+19}, "seebeck_coefficient_at_that_power_factor_microvolt_per_K": {"300 K": -133, "600 K": -134, "900 K": -133}, "gap_of_these_bands_eV": 1.22}, "structure": {"cell": {"a": 4.16, "c": 5.85}, "sites": [["Hg", "1a", 0, 0, 0], ["Cd", "1c", 0.5, 0.5, 0.5], ["S", "2g", 0, 0.5, 0.2533]], "relaxed_in": "r²SCAN+rVV10", "starting_structure": "a calculated one from the Open Quantum Materials Database"}, "ground_state": {"method": "r²SCAN+rVV10", "program": "dft", "energy_above_hull_meV_per_atom": 26, "magnetic_order": "none"}, "notes_on_the_results": {"notes": ["The bands are r²SCAN's, corrected by a fit to HSE06's own levels at 63 k-points. Near the edges the fit misses a point that is left out of it by about 6 meV, on average.", "The bands have a gap of 1.22 eV, against a gap of 0.63 eV in r²SCAN with spin–orbit coupling.", "Within 0.3 eV of their bottom, the conduction bands have minima at Γ (one valley).", "The undoped values hang on the gap, and the coefficient above all on the assumption that electrons and holes have the same relaxation time. At 900 K they hold only for a perfect crystal, since a real one's defects can outnumber so few carriers. At 300 and 600 K the gap is too wide for the sums to give them.", "A null Seebeck coefficient at one doping is where the Fermi level would lie over 0.5 eV beyond the gap, which wasn't calculated."]}, "run_times": {"this_property": ["r²SCAN single point, 2 runs (4 atoms): 6 s (96 k-points) and 8 s (392 k-points) on 4 vCPUs (AMD EPYC).", "r²SCAN single point with band energies, 2 runs (4 atoms, 216 k-points): 9 s (bands at 3 k-points) and 10 s (bands at 138 k-points) on 4 vCPUs (Intel Xeon).", "r²SCAN+SOC single point with band energies, 4 runs (4 atoms, 245 k-points): from 29 s (bands at 10 k-points) to 49 s (bands at 50 k-points) on 4 vCPUs (Intel Xeon), summing to 2.4 min.", "r²SCAN+SOC single point with band energies, 2 runs (4 atoms, 245 k-points): 9 s (bands at 85 k-points) and 14 s (bands at 102 k-points) on 16 vCPUs (Intel Xeon).", "Gaussian-process model of a hybrid's correction to the bands, 3 runs: 1 to 2 s each on 4 vCPUs (AMD EPYC), summing to 5 s.", "HSE06+SOC single point with band energies, 2 runs (4 atoms, 64 k-points, light settings): 63 s (bands at 20 k-points) and 89 s (bands at 28 k-points) on 16 vCPUs (Intel Xeon).", "BoltzTraP2, band interpolation and Boltzmann transport (4 atoms, 10 bands, 239 irreducible k-points): 15 s on 4 vCPUs (AMD EPYC).", "BoltzTraP2, band interpolation and search for valleys (4 atoms, 10 bands, 239 irreducible k-points): 13 s on 4 vCPUs (AMD EPYC).", "Together these used 61 vCPU-minutes."]}}